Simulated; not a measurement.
{"formula": "V4Ni5Rh4", "space_group": "I4/m", "property": "electric field gradients and quadrupole couplings", "method": {"name": "r²SCAN", "program": "our DFT code", "known_error": "In our tests on 74 crystals, 83 quadrupole couplings of various elements lay typically 10% from the measured ones, and within 25% four times in five, though small ones can be far off."}, "notes": ["The gradients are for atoms at rest. Vzz is the tensor's principal value of largest size. A coupling is the size of eQVzz/h, for the isotope's tabulated quadrupole moment Q (Stone, IAEA, INDC(NDS)-0833, 2021). A site's number counts its element's sites in the structure's order."], "caution": "Some of these results are doubtful; see the notes after them.", "values": {"sites": {"V": {"Vzz_1e21_V_per_m2": -2.0, "asymmetry": 0.76, "Vzz_axis": "at right angles to c (towards a neighbouring Rh)", "isotope": "51V", "quadrupole_coupling_size_MHz": 2.52, "highest_NQR_line_MHz": 0.506}, "Ni1": {"Vzz_1e21_V_per_m2": -2.41, "asymmetry": 0.0, "isotope": "61Ni", "quadrupole_coupling_size_MHz": 9.44, "highest_NQR_line_MHz": 4.72}, "Ni2": {"Vzz_1e21_V_per_m2": -2.16, "asymmetry": 0.14, "isotope": "61Ni", "quadrupole_coupling_size_MHz": 8.48, "highest_NQR_line_MHz": 4.25}, "Rh": {"Vzz_1e21_V_per_m2": -3.05, "asymmetry": 0.86}}}, "structure": {"cell": {"a": 9.293, "c": 3.718}, "sites": [["V", "8h", 0.1343, 0.2293, 0], ["Ni", "2a", 0, 0, 0], ["Ni", "8h", 0.3197, 0.4533, 0], ["Rh", "8h", 0.0978, 0.6291, 0]], "relaxed_in": "r²SCAN", "starting_structure": "a calculated one from the Alexandria database"}, "ground_state": {"method": "r²SCAN", "program": "our DFT code", "energy_above_hull_meV_per_atom": 72, "magnetic_order": "none"}, "notes_on_the_results": {"notes": ["By Löwdin's projections, V's d orbitals hold 3.87 electrons, and dxy + dx²−y² − (dxz + dyz)/2 − dz² is −0.03, with z along the axis of Vzz. These counts move charge from anions to cations, so they compare only between sites with like neighbours, and to about 0.03 electron. A positive imbalance makes Vzz more positive, but uneven p orbitals, which aren't counted, often outweigh it.", "The gradient at Ni1 and Ni2 is less sure than the known error says. In our repeats of gradients over 0.3 × 10²¹ V/m² that passed our other checks, our DFT code's and VASP's sizes differed by over a quarter at 17 of 48 sites of Ni and 12 of 44 of Ir, against 4% of all others.", "At Ni1, Ni2 and Rh, a coarser mesh of k-points may change the gradient by up to a quarter, or by 0.04 × 10²¹ V/m² where it is small.", "Where the asymmetry is near 1, Vzz's sign and axis say little."]}, "run_times": {"this_property": ["Our DFT code, r²SCAN single point with electric field gradients, 2 runs (13 atoms): 16 s (1,296 k-points) and 21 s (648 k-points) on 16 vCPUs.", "Our DFT code, r²SCAN single point (13 atoms, 648 k-points): 17 s on 16 vCPUs (Intel Xeon).", "Together these used 14 vCPU-minutes."]}}